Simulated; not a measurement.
{"material": "amorphous SiO₂/largely crystalline HfO₂ with an oxide layer of 75% Nb and 25% Al", "family": "dipole layers between amorphous silica and largely crystalline hafnia", "design": {"dopant": "Nb", "codopant": "Al", "share": 25}, "added_cations_1e14_per_cm2": {"Al": 1.81, "Nb": 5.44}, "method": "Learned potentials made this structure. NEP89 quenched the two films, and PET-MAD relaxed them, and then, with every mass set to 25 u, melted the middle of the stack at 5000 K, held it at 3200 K for 4.5 ps, cooled it to 1400 K in 9 ps and then to 100 K, and relaxed it. r²SCAN at 500 eV (PAW, Γ point, dipole correction) then relaxed it for up to 12 steps, towards 0.12 eV/Å. Atoms tagged 0 stayed where the potentials put them, and those tagged 2 moved as one body. The undoped stacks' and crystalline oxides' values were calculated beforehand in the DFT code, with the same PAW files. A threshold shift is the vacuum step of a blank, which is the same stack with a layer of HfO₂, less this stack's.", "check_against_measurements": "This method missed its check: for six elements, differences between mean shifts were 0.32 V off, where 0.25 was allowed and predicting no change gives 0.44. That supports a large change's direction, and not its size. The other quantities are unchecked. Measured with Al alone, in other stacks: +40 mV for each 10¹⁴/cm² (Suarez-Segovia et al., IEEE Electron Device Letters), and +0.12 V for 0.56 nm of its oxide (Zheng et al., IEEE Transactions on Electron Devices, 2022). No measured shift was compared for Nb.", "limits": "There is no silicon channel, gate metal or fixed charge, and the layer was put at the interface by hand. The potentials have no explicit long-range electrostatics. PET-MAD's energies favour large dipoles more than r²SCAN's do, so it probably exaggerates differences between layers. The slab's free faces can set its gap. The melt's height is fixed by an assumed volume for each oxide, which the added thickness mostly repeats.", "note": "This is one small glass. Its step scatters from glass to glass by 0.6 to 1.2 V, depending on the layer, so only the mean of many is a prediction. A state's shares are as the DFT code divides it among the atoms, and another division would give other shares.", "zero_of_the_shifts": "The blank only adds HfO₂ to HfO₂, which should shift nothing, yet its vacuum step lies 0.26 ± 0.05 V from that of the stack with no layer, for an unknown cause. So the zero of these shifts is unsure by about that much, and those from the blank were mostly more negative than the measured ones. This layer's mean shift is negative from the blank and positive from the stack with no layer, so the calculation doesn't show which way it moves a threshold.", "threshold_shift_of_all_cells_V": {"mean": -0.023, "standard_error": 0.067, "cells": 127, "mean_from_the_stack_with_no_layer": 0.238}, "r2SCAN": {"vacuum_step_hafnia_less_silica_eV": -1.399, "slab_gap_eV": 2.921, "highest_filled_state_shares": {"O": 0.93, "Si": 0.0, "Hf": 0.07, "Al": 0.0, "Nb": 0.0}, "lowest_empty_state_shares": {"O": 0.34, "Si": 0.0, "Hf": 0.08, "Al": 0.0, "Nb": 0.59}, "threshold_shift_V": 0.515, "largest_force_left_eV_per_angstrom": 0.106, "dopants": {"Al": {"effective_coordination_number": 3.92, "oxygen_bond_angstrom": 1.771, "share_of_its_oxygens_on_Si": 0.17, "share_of_its_oxygens_on_Hf": 0.5}, "Nb": {"effective_coordination_number": 4.6, "oxygen_bond_angstrom": 1.912, "share_of_its_oxygens_on_Si": 0.26, "share_of_its_oxygens_on_Hf": 0.67}}, "Si_O_Si_bridges": 43, "oxygens_on_one_Si": 10, "O_O_bonds": 0}, "structure_from_the_learned_potentials": {"cell_angstrom": [10.5, 10.5, 30.0], "elements": "O Si O O O O Si O O O Si O O Si O O Si Si Si O O Si O O O Si Si O Si O O O Si O O Si Si O O Si O Si O Si O O O O Si Si O O Si O O Si O O Si O O O O O O O Si O O O Si O O O Hf O O O O O Hf O O Hf O O Hf O O O Hf O O O Hf O O O Hf O Hf O O O O O O O O O O O Hf O O Hf Hf Hf O O Hf O O Hf Hf Hf Hf Hf Hf Hf O O O Hf Hf Hf O O O O O O Hf O O Al O Nb O O Al O Nb O O Nb O O O O O Nb O O O Nb O O Nb O", "tags": "01001000101100110111010010110011010010011000100000010010000101110110111111221222111211221221211221211122211212222211212222212122211111112111121211111111111111111111111111", "positions_angstrom": [[7.891, 5.193, 6.611], [9.281, 2.018, 10.836], [6.822, 0.282, 8.341], [1.609, 0.13, 8.292], [1.879, 2.047, 10.47], [0.536, 1.276, 6.17], [8.693, 3.921, 7.276], [8.406, 7.182, 8.313], [6.032, 9.572, 12.442], [0.491, 7.145, 8.205], [8.821, 4.756, 10.356], [7.842, 1.858, 10.123], [2.058, 3.404, 5.662], [9.74, 7.282, 9.251], [9.629, 6.16, 10.413], [7.143, 8.953, 10.146], [4.563, 2.6, 8.55], [4.556, 9.934, 11.809], [2.37, 7.578, 11.775], [7.294, 4.892, 10.839], [5.439, 8.671, 8.045], [10.285, 8.991, 11.561], [3.94, 5.146, 5.523], [1.858, 6.798, 5.932], [2.739, 4.704, 9.899], [4.308, 0.776, 6.221], [6.038, 5.808, 11.274], [3.407, 8.779, 12.09], [6.03, 9.64, 9.195], [7.02, 7.79, 6.138], [8.766, 8.911, 12.249], [3.747, 0.645, 12.514], [7.302, 1.797, 8.607], [9.984, 8.698, 9.993], [4.41, 7.724, 5.777], [0.564, 7.515, 6.609], [7.213, 8.66, 11.738], [9.622, 7.086, 5.981], [4.414, 2.258, 5.473], [2.894, 3.285, 10.687], [9.168, 1.369, 12.279], [1.221, 1.483, 9.094], [6.127, 2.892, 8.648], [3.434, 6.524, 6.259], [5.105, 5.083, 12.352], [3.928, 3.719, 7.596], [5.436, 10.142, 5.864], [4.317, 1.161, 7.813], [8.194, 6.815, 6.732], [3.628, 3.622, 6.007], [8.135, 2.38, 7.323], [4.83, 4.834, 14.89], [0.884, 2.815, 6.591], [3.536, 6.479, 7.869], [10.19, 1.37, 9.627], [1.424, 10.497, 6.67], [8.848, 4.271, 8.836], [2.868, 0.084, 5.933], [5.616, 8.594, 6.428], [9.623, 3.598, 11.141], [0.703, 9.109, 6.351], [6.728, 7.128, 11.943], [2.756, 6.435, 12.86], [4.828, 10.106, 10.205], [10.112, 3.799, 6.502], [4.233, 2.631, 10.107], [3.512, 6.084, 9.445], [1.507, 2.741, 8.107], [5.055, 6.127, 9.994], [0.81, 10.269, 11.704], [3.652, 1.117, 16.854], [2.626, 7.195, 10.237], [4.491, 6.422, 18.637], [10.197, 6.117, 20.836], [10.124, 0.639, 22.998], [8.377, 10.023, 22.711], [10.242, 8.648, 20.276], [6.625, 9.701, 24.523], [8.375, 7.299, 22.519], [8.372, 2.05, 22.512], [1.147, 2.997, 15.697], [0.093, 10.288, 14.097], [2.446, 9.594, 14.69], [4.873, 8.554, 24.1], [8.098, 8.844, 18.964], [3.585, 9.954, 16.966], [1.373, 8.555, 24.104], [1.373, 4.777, 22.714], [2.158, 1.564, 16.448], [4.873, 10.024, 22.708], [8.373, 3.3, 24.098], [10.024, 0.92, 20.844], [8.374, 4.774, 22.711], [2.162, 4.39, 14.736], [8.576, 7.332, 20.37], [3.125, 2.008, 24.467], [3.128, 7.259, 24.476], [6.095, 7.831, 16.831], [6.624, 5.888, 23.002], [1.344, 6.131, 18.839], [7.424, 4.499, 18.285], [8.657, 1.282, 18.677], [4.871, 4.776, 22.712], [6.62, 7.26, 24.471], [6.623, 2.009, 24.465], [8.762, 6.022, 18.775], [6.706, 2.752, 17.457], [4.87, 7.301, 22.516], [4.18, 4.328, 17.294], [4.871, 2.05, 22.511], [10.12, 2.007, 24.47], [1.373, 10.025, 22.711], [3.123, 0.639, 22.996], [1.37, 7.303, 22.521], [5.09, 9.155, 19.287], [10.023, 10.289, 19.03], [8.375, 8.553, 24.102], [3.003, 4.868, 18.798], [3.122, 9.701, 24.524], [1.37, 2.052, 22.514], [4.872, 3.3, 24.097], [10.125, 9.7, 24.527], [10.121, 7.258, 24.48], [1.438, 2.062, 20.47], [10.123, 5.89, 23.005], [1.41, 7.478, 20.375], [1.372, 3.303, 24.1], [6.625, 0.637, 22.996], [3.122, 5.891, 23.004], [8.279, 1.483, 16.616], [10.322, 3.472, 20.107], [6.614, 5.166, 16.576], [7.195, 3.753, 20.058], [8.086, 2.03, 20.478], [4.865, 6.179, 16.622], [4.694, 7.408, 20.43], [6.623, 4.449, 24.525], [6.64, 6.762, 20.638], [2.946, 0.779, 20.894], [0.363, 8.238, 15.897], [2.679, 3.498, 20.063], [10.123, 4.448, 24.527], [3.154, 10.199, 19.208], [3.121, 4.449, 24.527], [3.125, 6.091, 20.785], [9.387, 1.102, 13.931], [8.346, 0.101, 15.006], [2.141, 8.608, 16.34], [4.617, 1.828, 15.758], [2.928, 3.533, 12.271], [9.806, 9.599, 15.48], [9.799, 2.272, 15.29], [3.49, 4.86, 13.455], [9.778, 10.405, 17.029], [3.037, 8.64, 20.619], [6.491, 9.182, 18.005], [1.781, 8.748, 18.322], [1.292, 0.722, 18.942], [1.537, 1.896, 13.85], [6.703, 0.17, 17.052], [3.126, 7.084, 16.069], [10.371, 4.77, 18.838], [0.806, 7.828, 12.115], [4.004, 1.375, 18.394], [1.239, 4.027, 17.612], [5.796, 3.315, 15.848], [9.163, 3.802, 17.637], [6.788, 0.739, 20.898], [1.934, 0.254, 13.248], [7.178, 2.612, 14.963]]}, "structure_after_r2SCAN": {"cell_angstrom": [10.5, 10.5, 30.0], "elements": "O Si O O O O Si O O O Si O O Si O O Si Si Si O O Si O O O Si Si O Si O O O Si O O Si Si O O Si O Si O Si O O O O Si Si O O Si O O Si O O Si O O O O O O O Si O O O Si O O O Hf O O O O O Hf O O Hf O O Hf O O O Hf O O O Hf O O O Hf O Hf O O O O O O O O O O O Hf O O Hf Hf Hf O O Hf O O Hf Hf Hf Hf Hf Hf Hf O O O Hf Hf Hf O O O O O O Hf O O Al O Nb O O Al O Nb O O Nb O O O O O Nb O O O Nb O O Nb O", "tags": "01001000101100110111010010110011010010011000100000010010000101110110111111221222111211221221211221211122211212222211212222212122211111112111121211111111111111111111111111", "positions_angstrom": [[7.891, 5.193, 6.611], [9.282, 2.0, 10.862], [6.822, 0.282, 8.341], [1.609, 0.13, 8.292], [1.894, 2.046, 10.464], [0.536, 1.276, 6.17], [8.693, 3.921, 7.276], [8.406, 7.182, 8.313], [6.065, 9.554, 12.442], [0.491, 7.145, 8.205], [8.827, 4.744, 10.358], [7.849, 1.847, 10.128], [2.058, 3.404, 5.662], [9.74, 7.282, 9.251], [9.631, 6.154, 10.409], [7.155, 8.954, 10.136], [4.563, 2.6, 8.55], [4.588, 9.909, 11.82], [2.406, 7.532, 11.814], [7.304, 4.87, 10.853], [5.439, 8.671, 8.045], [10.324, 8.968, 11.563], [3.94, 5.146, 5.523], [1.858, 6.798, 5.932], [2.754, 4.694, 9.901], [4.308, 0.776, 6.221], [6.05, 5.791, 11.278], [3.433, 8.754, 12.122], [6.03, 9.64, 9.195], [7.02, 7.79, 6.138], [8.792, 8.89, 12.235], [3.797, 0.619, 12.531], [7.302, 1.797, 8.607], [10.003, 8.69, 9.997], [4.41, 7.724, 5.777], [0.564, 7.515, 6.609], [7.238, 8.647, 11.724], [9.622, 7.086, 5.981], [4.414, 2.258, 5.473], [2.908, 3.278, 10.692], [9.194, 1.358, 12.317], [1.221, 1.483, 9.094], [6.127, 2.892, 8.648], [3.434, 6.524, 6.259], [5.124, 5.091, 12.384], [3.928, 3.719, 7.596], [5.436, 10.142, 5.864], [4.317, 1.161, 7.813], [8.194, 6.815, 6.732], [3.628, 3.622, 6.007], [8.135, 2.38, 7.323], [4.91, 4.612, 14.907], [0.884, 2.815, 6.591], [3.536, 6.479, 7.869], [10.199, 1.359, 9.653], [1.424, 10.497, 6.67], [8.848, 4.271, 8.836], [2.868, 0.084, 5.933], [5.616, 8.594, 6.428], [9.622, 3.584, 11.146], [0.703, 9.109, 6.351], [6.742, 7.12, 11.923], [2.776, 6.392, 12.913], [4.831, 10.083, 10.213], [10.112, 3.799, 6.502], [4.247, 2.627, 10.113], [3.532, 6.073, 9.444], [1.507, 2.741, 8.107], [5.078, 6.095, 9.986], [0.858, 10.235, 11.711], [3.739, 0.885, 16.932], [2.667, 7.175, 10.27], [4.553, 6.088, 18.696], [10.26, 5.738, 20.912], [10.216, 0.246, 23.075], [8.468, 9.63, 22.788], [10.346, 8.279, 20.306], [6.716, 9.308, 24.6], [8.467, 6.906, 22.596], [8.463, 1.657, 22.589], [1.255, 2.812, 15.716], [0.146, 10.208, 14.089], [2.511, 9.476, 14.703], [4.965, 8.161, 24.177], [8.201, 8.498, 19.005], [3.631, 9.722, 16.983], [1.464, 8.162, 24.181], [1.464, 4.384, 22.791], [2.266, 1.417, 16.557], [4.965, 9.631, 22.786], [8.464, 2.908, 24.175], [10.113, 0.528, 20.913], [8.466, 4.382, 22.788], [2.224, 4.284, 14.789], [8.661, 6.985, 20.431], [3.216, 1.615, 24.544], [3.22, 6.867, 24.553], [6.166, 7.55, 16.892], [6.715, 5.495, 23.08], [1.395, 5.793, 18.935], [7.423, 4.183, 18.414], [8.731, 0.94, 18.768], [4.963, 4.383, 22.789], [6.712, 6.867, 24.548], [6.714, 1.616, 24.542], [8.82, 5.673, 18.856], [6.753, 2.472, 17.507], [4.961, 6.908, 22.593], [4.192, 4.041, 17.298], [4.963, 1.657, 22.588], [10.211, 1.614, 24.547], [1.464, 9.632, 22.788], [3.214, 0.246, 23.074], [1.462, 6.91, 22.598], [5.167, 8.804, 19.323], [10.105, 9.947, 19.072], [8.466, 8.16, 24.179], [3.044, 4.533, 18.84], [3.214, 9.308, 24.601], [1.461, 1.659, 22.591], [4.964, 2.908, 24.174], [10.217, 9.307, 24.604], [10.212, 6.865, 24.557], [1.511, 1.684, 20.55], [10.214, 5.498, 23.082], [1.491, 7.106, 20.479], [1.463, 2.91, 24.177], [6.717, 0.245, 23.073], [3.214, 5.498, 23.081], [8.375, 1.265, 16.72], [10.37, 3.084, 20.2], [6.652, 4.878, 16.679], [7.261, 3.383, 20.166], [8.166, 1.661, 20.564], [4.917, 5.912, 16.676], [4.769, 7.06, 20.489], [6.714, 4.056, 24.602], [6.724, 6.411, 20.671], [3.027, 0.41, 20.959], [0.453, 8.077, 15.83], [2.705, 3.135, 20.068], [10.214, 4.055, 24.604], [3.246, 9.866, 19.24], [3.213, 4.056, 24.604], [3.22, 5.724, 20.858], [9.397, 1.001, 13.969], [8.431, -0.053, 15.064], [2.226, 8.389, 16.332], [4.721, 1.563, 15.828], [2.944, 3.519, 12.282], [9.918, 9.466, 15.479], [9.889, 2.103, 15.364], [3.524, 4.8, 13.5], [9.886, 10.176, 17.074], [3.106, 8.282, 20.648], [6.593, 8.887, 18.066], [1.888, 8.429, 18.289], [1.377, 0.378, 19.002], [1.686, 1.772, 13.928], [6.823, -0.12, 17.13], [3.243, 6.879, 16.034], [10.41, 4.402, 18.945], [0.836, 7.797, 12.124], [4.132, 1.052, 18.479], [1.253, 3.758, 17.659], [5.869, 3.076, 15.871], [9.162, 3.445, 17.766], [6.89, 0.341, 20.974], [2.01, 0.129, 13.277], [7.269, 2.405, 14.999]]}, "run_times": ["melt and quench of 2 cells with the learned potential PET-MAD, 64 runs (170 atoms): 2,141 to 6,332 s each on 4 vCPUs (AMD EPYC, Intel Xeon).", "r²SCAN relaxation, 128 runs (170 atoms): 119 to 1,205 s each on 16 vCPUs (AMD EPYC, Intel Xeon).", "HSE06 single point, 4 runs (170 atoms): 407 to 812 s each on 16 vCPUs (AMD EPYC)."]}